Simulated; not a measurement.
{"formula": "Mg14ZnCoO16", "space_group": "P4/mmm", "property": "orbital make-up of the electronic states", "method": {"name": "r²SCAN+U (U = 2.3 eV on Co), with Löwdin's projections of the states", "program": "our DFT code", "known_error": "In our tests on eleven compounds of Cr to Ni, VASP's U, which acts on other orbitals than our DFT code's, gave the d states 1 to 9 points more of the valence edge, in one made the lowest empty state another band's, and moved the d states' centre up by up to 0.4 eV and the anion's p down by up to 0.6 in the five where those were compared, while another choice of orbitals often changes a share by 10 to 60% of itself."}, "notes": ["Our DFT code projects the states on free atoms' orbitals, made orthogonal by Löwdin's method, and our own script averages over energy, so counts and shares are approximate.", "A shell's centre is the mean energy of the middle 80% of its filled states, over all its element's atoms, and its marks are the means around their 10% and 90% points. Its count includes its share of the bonds, so a formally empty shell has one too.", "What a shell has below the lowest energy that is counted, as in the 2s bands of N, O and F, is left out, so its count can be short.", "In our tests against measurement (in arXiv:1505.05245 and arXiv:2007.11150), r²SCAN put the d states of Zn and Cd 1.6 to 3.2 eV too high.", "Energies are from the valence-band top, and states are counted down to −12 eV, or −17 for Zn 3d. A shell may have gaps between its marks, so its centre is a mean and needn't be a level. Weight in a distant band can pull a mark far out, and the centre too.", "The U lowers the filled states of the shell that it acts on and raises the empty ones, so these figures depend on its size.", "The shares of the highest filled and the lowest empty state are means over any states that are degenerate with them. Those within 0.3 eV can differ, since a flatter band nearby can outweigh that state.", "The rest of the states lies in shells that aren't named, such as most elements' outer s, or in no orbital, as between the atoms. Most metals' empty p shells aren't projected on, so their neighbours' counts and shares take in part of that weight.", "The remaining notes are on the crystal's structure and ground state.", "In our tests on oxides, the gap in r²SCAN with a U missed measured ones by 0.5 eV on average, and was about as often too wide as too narrow.", "r²SCAN+U can choose the wrong magnetic order, or give one to a crystal that really has none."], "caution": "The crystal's structure or ground state is in some doubt; see the notes after the results.", "structure": {"cell": {"a": 8.426, "c": 4.213}, "sites": [["Mg", "2e", 0, 0.5, 0.5], ["Mg", "4k", 0.25, 0.25, 0.5], ["Mg", "4l", 0.25, 0, 0], ["Mg", "4n", 0.25, 0.5, 0], ["Zn", "1b", 0, 0, 0.5], ["Co", "1d", 0.5, 0.5, 0.5], ["O", "1a", 0, 0, 0], ["O", "1c", 0.5, 0.5, 0], ["O", "2f", 0, 0.5, 0], ["O", "4j", 0.25, 0.25, 0], ["O", "4m", 0.2528, 0, 0.5], ["O", "4o", 0.2472, 0.5, 0.5]], "relaxed_in": "r²SCAN+U (U = 2.3 eV on Co)", "starting_structure": "a calculated one from the Materials Project"}, "values": {"filled_shells": {"Zn 3d": {"electrons_per_atom": 9.9, "centre_eV": -4.79, "lower_mark_eV": -5.6, "upper_mark_eV": -2.5}, "Co 3d": {"electrons_per_atom": 7.2, "centre_eV": -2.38, "lower_mark_eV": -5.1, "upper_mark_eV": -0.1}, "O 2p": {"electrons_per_atom": 5.5, "centre_eV": -2.73, "lower_mark_eV": -4.9, "upper_mark_eV": -1.3}}, "shares_within_0.3_eV_of_the_valence_band_top_percent": {"Co 3d": 53, "O 2p": 44, "Zn 3d": 1, "the rest": 2}, "shares_within_0.3_eV_of_the_conduction_band_bottom_percent": {"Co 3d": 93, "O 2p": 5, "the rest": 2}, "shares_of_the_highest_filled_state_percent": {"Co 3d": 63, "O 2p": 35, "Zn 3d": 1, "the rest": 2}, "shares_of_the_lowest_empty_state_percent": {"Co 3d": 93, "O 2p": 5, "the rest": 2}}, "ground_state": {"method": "r²SCAN+U", "program": "our DFT code", "energy_above_hull_meV_per_atom": 6, "magnetic_order": "antiferromagnetic"}, "notes_on_the_results": {"notes": ["The remaining notes are on the crystal's structure and ground state.", "The electrons with a U may settle in several states, and this is the lowest that a search found in this cell."]}, "run_times": {"this_property": ["Our DFT code, r²SCAN+U single point with density of states (64 atoms, 36 k-points, 392-point k-mesh for the density of states, spin-polarised): 7.3 min on 16 vCPUs (AMD EPYC)."]}}